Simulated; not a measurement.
{"formula": "HfAgZn", "space_group": "P-6m2", "property": "Bader charges", "method": {"name": "r²SCAN, with Bader's analysis of the density", "program": "our DFT code", "known_error": "In our tests on over 100 crystals, our DFT code's and VASP's mean charges of an element differed by 0.01 e in the median, and by about 0.3 e at most, in perchlorates, where our DFT code's match a calculation with all the electrons."}, "notes": ["A Bader charge is not an oxidation state: in a salt it's usually smaller, and in an alloy it also counts how the atoms share the space.", "Our own script averages the atoms' charges, and gives any maximum of the density on a bond between two like atoms of a non-metal or metalloid to those atoms.", "Electrons between the atoms, as in an electride, count as an atom's unless the density has a maximum there.", "The values leave out spin–orbit coupling."], "values": {"mean_charges_e": {"Hf": 1.25, "Ag": -0.86, "Zn": -0.39}, "mean_basin_volumes_Å3": {"Hf": 15.8, "Ag": 20.0, "Zn": 16.4}}, "structure": {"cell": {"a": 4.553, "c": 2.912}, "sites": [["Hf", "1a", 0, 0, 0], ["Ag", "1d", "1/3", "2/3", 0.5], ["Zn", "1f", "2/3", "1/3", 0.5]], "relaxed_in": "r²SCAN", "starting_structure": "a calculated one from the Alexandria database"}, "ground_state": {"method": "r²SCAN", "program": "our DFT code", "energy_above_hull_meV_per_atom": 91, "magnetic_order": "none"}, "run_times": {"this_property": ["Our DFT code, r²SCAN single point with Bader charges (3 atoms, 5,175 k-points): 32 s on 4 vCPUs (Intel Xeon)."]}}